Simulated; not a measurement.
{"material": "amorphous In₈₈W₁₂ oxide", "family": "amorphous oxide semiconductors", "design": {"base": "In", "second": "W", "second_percent": 12, "third": null, "third_percent": 0, "fourth": null, "fourth_percent": 0}, "nominal_atomic_percent": {"In": 32.84, "O": 62.69, "W": 4.48}, "method": "One cell of this glass, which learned potentials quenched from the melt and DFT then relaxed. One cell's values scatter about the glass's. Springs kept the hot anions from pairing. So fast a quench leaves more disorder than a real glass has, and the composition may really crystallise or unmix. VASP then calculated the cells in r²SCAN+rVV10 at one k-point, without spin. A cell counts as relaxed if no force is over 0.15 eV/Å. A learned potential proposes how the ions follow a strain or a field, and directions in which it slides are pinned. That can leave one cell's modulus a fifth too high. The moduli are Voigt's averages, an upper bound. Neighbours are counted within 1.32 times the cation's usual distance to its three nearest anions, and their means are over the cations. The mean bond length averages each kind of bond's median. The formation energy is from the elements' crystals and molecules, whose runs had their own cutoff and k-meshes, with no correction. The electrons' responses are plain r²SCAN's. The spectrum is of independent electrons on a finer mesh, with the empty bands raised by HSE06's shift. Tauc's line is fitted where α is 30,000 to 200,000 per cm, and no gap is given where it ends well below the cells' lowest transitions. The index is at 633 nm, from ε∞ in a finite field, with that spectrum's dispersion.", "check_against_measurements": {"summary": "Against measurements on dense films and bulk glasses of oxides and oxynitrides, this method's mean error, and its root-mean-square error in a change, were: density 1% low and 5% (45 cases); Young's modulus 18% low and 21% (29 cases); index 1% high and 3% (34 cases); dielectric constant κ 3% low and 37% (76 cases); Tauc gap 13% low and 23% (31 cases, and 1 with no value). Over amorphous materials of all sorts, they were 1% high and 2% for 50 bond lengths, and 1% high and 13% for 53 coordination numbers. No formation energy or thermal conductivity was compared.", "properties": {"density": {"bar": "met", "least_change_taken_as_resolved": "12%"}, "Young's modulus": {"bar": "missed, with an error in a change of 21% (23% among films), against a bar of 11% and 64% for predicting no change", "least_change_taken_as_resolved": "26%"}, "refractive index": {"bar": "missed, with an error in a change of 4.1% among films, against a bar of 3.5% and 19% for predicting no change", "least_change_taken_as_resolved": "7%"}, "dielectric constant κ": {"bar": "missed, with an error in a change of 37% (45% among films), against a bar of 15% and 90% for predicting no change", "least_change_taken_as_resolved": "57%"}, "mean bond length": {"bar": "missed, with an error in a change of 2.7% among films, against a bar of 2% and 22% for predicting no change", "least_change_taken_as_resolved": "4%"}, "mean coordination number": {"bar": "missed, with an error in a change of 13% (15% among films), against a bar of 10% and 69% for predicting no change", "least_change_taken_as_resolved": "17%"}}}, "atoms_in_the_cell": {"In": 32, "O": 63, "W": 5}, "density_g_per_cm3": 7.013, "youngs_modulus_gpa": 95.261, "mean_coordination": 5.703, "mean_bond_length_angstrom": 2.125, "formation_energy_ev_per_atom": -1.898, "static_dielectric_constant": 18.417, "tauc_gap_ev": 3.008, "bulk_modulus_gpa": 92.311, "shear_modulus_gpa": 35.866, "hse06_gap_between_levels_at_gamma_ev": 2.781, "failures": [], "structure_from_the_learned_potential": {"cubic_cell_side_angstrom": 11.044, "positions_angstrom": {"In": [[1.785, 6.182, 3.069], [7.393, 10.544, 1.249], [9.0, 4.716, 8.179], [4.219, 10.176, 6.896], [10.556, 3.968, 2.43], [1.789, 9.576, 3.675], [7.582, 5.283, 1.747], [1.498, 1.319, 0.45], [5.185, 2.319, 1.061], [6.146, 4.476, 9.856], [2.81, 4.5, 0.497], [7.456, 2.541, 3.701], [6.78, 7.984, 4.506], [10.291, 0.472, 2.538], [4.906, 7.613, 1.323], [9.721, 9.026, 5.636], [1.455, 4.627, 8.773], [2.992, 4.08, 6.088], [10.312, 6.031, 10.904], [9.584, 5.702, 5.013], [1.604, 9.056, 0.338], [4.981, 5.249, 3.522], [3.685, 7.303, 8.885], [7.046, 7.391, 9.957], [3.26, 2.001, 8.994], [10.032, 8.192, 2.395], [0.912, 10.408, 7.871], [9.822, 9.784, 10.251], [7.68, 10.124, 7.819], [6.246, 5.403, 6.801], [4.803, 10.306, 10.366], [2.518, 2.19, 3.476]], "O": [[3.977, 9.265, 2.383], [6.781, 3.162, 5.528], [9.335, 9.848, 1.35], [10.373, 1.443, 0.45], [0.575, 2.165, 2.582], [6.249, 8.886, 0.23], [9.931, 9.93, 7.486], [8.94, 7.583, 4.145], [5.509, 6.387, 5.195], [10.278, 3.962, 6.524], [2.075, 3.097, 7.621], [5.635, 6.39, 8.668], [10.612, 9.863, 3.871], [4.441, 3.582, 10.55], [3.137, 0.214, 3.782], [3.678, 8.124, 7.008], [4.999, 9.716, 4.983], [5.611, 9.876, 8.477], [5.33, 1.857, 8.699], [8.249, 5.671, 9.939], [8.281, 5.928, 6.603], [0.88, 5.158, 1.244], [7.061, 3.838, 8.092], [6.075, 6.005, 0.324], [10.868, 8.054, 10.965], [1.127, 8.04, 2.311], [3.232, 4.184, 4.075], [7.025, 2.756, 11.014], [2.43, 7.502, 4.627], [1.232, 10.666, 1.731], [9.755, 1.688, 4.816], [6.304, 6.818, 2.771], [7.645, 9.132, 5.994], [8.32, 8.803, 9.279], [5.564, 1.223, 3.468], [9.274, 6.451, 1.587], [2.672, 5.85, 9.898], [0.292, 5.107, 4.025], [6.62, 9.694, 3.068], [9.336, 2.804, 9.286], [3.538, 8.516, 10.673], [1.418, 8.234, 8.128], [8.692, 4.338, 3.517], [3.166, 2.63, 1.618], [10.997, 7.269, 5.967], [10.946, 1.281, 7.4], [2.168, 5.855, 6.895], [7.522, 1.08, 7.233], [5.457, 0.256, 1.139], [6.12, 3.804, 2.449], [4.935, 1.131, 6.192], [3.311, 0.664, 10.614], [1.47, 2.388, 5.256], [1.552, 9.531, 5.859], [2.79, 0.203, 7.879], [10.737, 5.488, 8.992], [4.782, 3.886, 7.009], [9.187, 3.819, 0.842], [3.606, 5.988, 1.98], [1.72, 3.044, 10.282], [0.695, 10.55, 10.013], [8.226, 0.411, 10.442], [8.318, 1.296, 2.254]], "W": [[8.826, 2.203, 10.838], [1.72, 7.632, 6.41], [10.883, 2.333, 6.022], [4.955, 10.553, 3.383], [6.097, 2.172, 7.046]]}}, "structure_relaxed_by_dft": {"cubic_cell_side_angstrom": 10.987, "positions_angstrom": {"In": [[1.763, 6.14, 3.07], [7.387, 10.444, 1.189], [8.943, 4.701, 8.152], [4.211, 10.109, 6.805], [10.479, 3.938, 2.43], [1.819, 9.533, 3.676], [7.515, 5.281, 1.716], [1.476, 1.294, 0.399], [5.085, 2.251, 0.953], [6.108, 4.44, 9.789], [2.772, 4.504, 0.479], [7.384, 2.542, 3.65], [6.691, 7.968, 4.532], [10.238, 0.464, 2.543], [4.866, 7.591, 1.317], [9.657, 8.987, 5.683], [1.385, 4.587, 8.713], [2.979, 4.023, 6.065], [10.264, 6.03, 10.857], [9.522, 5.678, 5.009], [1.618, 8.991, 0.396], [4.942, 5.213, 3.477], [3.662, 7.249, 8.842], [6.983, 7.338, 9.891], [3.31, 2.069, 8.935], [9.94, 8.17, 2.461], [0.984, 10.381, 7.853], [9.834, 9.711, 10.123], [7.639, 10.102, 7.862], [6.188, 5.321, 6.741], [4.754, 10.267, 10.269], [2.503, 2.185, 3.437]], "O": [[3.901, 9.214, 2.353], [6.669, 3.198, 5.481], [9.346, 9.793, 1.317], [10.299, 1.395, 0.443], [0.571, 2.159, 2.542], [6.208, 8.852, 0.205], [9.932, 9.847, 7.571], [8.857, 7.55, 4.181], [5.424, 6.33, 5.174], [10.241, 3.96, 6.511], [2.003, 3.045, 7.565], [5.594, 6.332, 8.596], [10.563, 9.834, 3.919], [4.367, 3.566, 10.39], [3.168, 0.236, 3.757], [3.704, 8.049, 6.952], [4.989, 9.6, 4.898], [5.583, 9.776, 8.421], [5.387, 1.748, 8.67], [8.164, 5.595, 9.923], [8.211, 5.916, 6.585], [0.834, 5.144, 1.247], [7.038, 3.776, 8.031], [5.974, 5.98, 0.309], [10.885, 8.009, 10.813], [1.078, 7.993, 2.331], [3.186, 4.186, 4.06], [6.949, 2.693, 10.929], [2.448, 7.474, 4.596], [1.257, 10.627, 1.759], [9.689, 1.705, 4.78], [6.258, 6.798, 2.767], [7.593, 9.138, 6.012], [8.29, 8.704, 9.242], [5.566, 1.235, 3.48], [9.161, 6.502, 1.538], [2.599, 5.829, 9.836], [0.283, 5.064, 4.037], [6.62, 9.633, 3.037], [9.312, 2.798, 9.246], [3.524, 8.486, 10.604], [1.451, 8.215, 8.09], [8.616, 4.338, 3.5], [3.156, 2.704, 1.615], [10.976, 7.279, 5.933], [10.874, 1.249, 7.369], [2.169, 5.807, 6.877], [7.553, 1.078, 7.134], [5.425, 0.204, 1.2], [6.06, 3.779, 2.38], [4.912, 1.104, 6.149], [3.422, 0.808, 10.637], [1.476, 2.313, 5.222], [1.671, 9.538, 5.858], [2.884, 0.176, 7.967], [10.655, 5.533, 8.926], [4.71, 3.805, 7.091], [9.111, 3.791, 0.836], [3.558, 5.972, 1.956], [1.664, 3.042, 10.224], [0.779, 10.538, 9.999], [8.173, 0.373, 10.312], [8.274, 1.293, 2.197]], "W": [[8.767, 2.179, 10.786], [1.773, 7.586, 6.382], [10.832, 2.32, 5.999], [4.956, 10.52, 3.305], [6.095, 2.136, 7.009]]}}, "run_times": ["melt and quench on the learned potential PET-MAD-S 1.6 (with VASP's single points, to correct its pressure), 4 runs (96 to 101 atoms): 2,699 to 4,287 s each on 16 vCPUs (AMD EPYC).", "r²SCAN+rVV10 relaxation in VASP, 6 runs (96 to 101 atoms): 643 to 3,855 s each on 16 vCPUs (AMD EPYC, Intel Xeon).", "r²SCAN response to a field in VASP, 4 runs (96 to 101 atoms): 1,227 to 3,182 s each on 16 vCPUs (AMD EPYC).", "r²SCAN+rVV10 force constants in VASP, 4 runs (96 to 101 atoms): 648 to 1,571 s each on 16 vCPUs (AMD EPYC).", "r²SCAN+rVV10 elastic constants in VASP, with no result: 1,294 s on 16 vCPUs (AMD EPYC).", "HSE06 levels in VASP, 4 runs (96 to 101 atoms): 227 to 560 s each on 16 vCPUs (AMD EPYC, Intel Xeon).", "r²SCAN optical spectrum in VASP, 4 runs (96 to 101 atoms): 1,118 to 2,823 s each on 16 vCPUs (AMD EPYC).", "melt and quench on the learned potential PET-MAD-S 1.6, 2 runs (100 atoms): 2,614 to 3,240 s each on 16 vCPUs (AMD EPYC, Intel Xeon).", "r²SCAN+rVV10 elastic constants in VASP, 4 runs (100 to 101 atoms): 995 to 1,845 s each on 16 vCPUs (AMD EPYC)."]}